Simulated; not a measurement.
{"film": "amorphous In–Ga–Zn oxide (In:Ga:Zn = 1:2:1)", "defect": "two H in an oxygen vacancy", "series": "Pairs of H in oxygen vacancies in amorphous In–Ga–Zn oxide (In:Ga:Zn = 1:2:1), from site to site", "method": "Plane-wave PAW DFT in our DFT code, at the one k-point (¼, ¼, ¼) and at the film's own fixed lattice. r²SCAN found the structures, with the middle of a smooth cutoff at 330 eV in the searches and then at 540 eV. HSE06, DD-PBE0 and HISS are single points at those structures, at 510 eV. DD-PBE0 has 1/ε∞ = 0.287 of exact exchange, by the film's calculated ε∞, and HISS is a double range-separated hybrid. An even number of electrons was relaxed without spin, and then tested for a lower magnetic state in r²SCAN, but in the hybrids only at saddles with a narrow gap. \"HSE06, relaxed\" is no single point, but has each structure converged again in HSE06. At each charge DFT relaxed starting structures about the site, and for a full shell that stayed there a learned potential proposed more. The lowest form at the site was taken, which needn't be the lowest in the cell. Where hops were searched, it then settled, step by step, into any lower minimum that it reaches with its electrons kept, either over less than 0.2 eV or, if that minimum is no hop away, by a way no higher than its lowest hop. Values are for the settled form unless they say otherwise. At charge 0 only forms with both H on metals were searched, and others may lie lower. At +2, which was searched less widely, the pair is H₂, or one H on metal with a hydroxyl near it. A formation energy has the Fermi level at the conduction edge, counts O from ½O₂ and H from ½H₂ at rest, and has Kumagai and Oba's correction for a charge's images. A level (q/q′) is the Fermi level at which those charges tie. Levels are counted from the same method's conduction edge in the perfect cell, with its atoms at rest, so a negative one is in the gap and a positive one in the band. That edge is at Γ, from a 2×2×2 mesh. Electrons that spread over more than a quarter of the atoms are the band's, and give no value. Atoms' shares and charges, lengths and harmonic wavenumbers are r²SCAN's. A free energy adds the ideal gas and three modes for each atom that comes or goes, and no other change in the film's vibrations or edges. To see whether the glass itself had relaxed, each full shell's form was undone, with any missing O put back in the best of up to 25 holes. A form one hop away wasn't, and may include such a gain. It's the end of one of the lowest few hops, and others may end lower. In, Ga and Zn count as bonded to O within 2.65, 2.35 and 2.5 Å, and to H within 2.45, 2.2 and 2.25. A bond to O is broken or made if it passes that by 0.15 Å on both sides. Coordinates are in Å from the O, the vacant site, the H or the middle of two H.", "film's_making": "The film is modelled by 8 cubic, periodic and stoichiometric cells of 171 atoms, with no surface and no hydrogen of their own. A learned potential cooled each from a melt, at 10 K/ps from 1,900 to 700 K, at no pressure. r²SCAN relaxed the cells to zero pressure, though a cube keeps a shear stress of about 1 GPa, and aged them: it put a vacancy (neutral, and +2) or a proton at each O, or a hydride beside each metal atom, relaxed, undid that and relaxed again, and kept any form that was over 0.04 eV lower with no O–O or metal–metal bond. A wider search can still find lower ones. A sputtered or ALD film isn't made so, and its structure may differ.", "known_errors": "At 34 sites r²SCAN's search was repeated with twice the effort and another seed. Of their 60 forms, 49 kept their energy within 0.05 eV. Seven came out lower, by up to 0.4 eV (about 30% of r²SCAN's gap), and four higher, by up to 0.75. Forms in five compositions were relaxed again in cells eight times as large, in r²SCAN at the lower cutoff and with no new search. Some bare vacancies then gave their electrons to the band, and fell by 0.4 to 1.5 eV (30% of r²SCAN's gap or more), so the small cell can hold forms that a film wouldn't. They were all three neutral ones whose filled level lay within 0.3 eV of the conduction edge, three of 13 from there to 0.7, and seven of nine at +1 within 0.6, but none of 13 deeper forms. With electrons kept at the defect, 39 levels moved by 0.05 eV (root mean square; 4% of that gap), and 81 formation energies by 0.06, but 20 others, in which more than five atoms move over 0.5 Å, by 0.18 (15%). At the same structures, 16 r²SCAN levels differed in VASP by 0.04 eV, and 40 formation energies by 0.07 (root mean squares; 3 and 5% of the gap). From each method's conduction edge, 29 levels lay on average 0.57 eV higher in r²SCAN than in the RPA with G₀W₀'s edge, and 0.40 higher in HSE06 (19 and 14% of G₀W₀'s gap). DD-PBE0's and HISS's differed from the RPA's by 2 and 5% of it (root mean squares), though their gaps are 17% wider.", "lab_check": "We found no measured thermodynamic level or formation energy of this defect in an amorphous film, so those and their trends with composition are unchecked. HSE06's gap of amorphous InGaZnO₄ is 21% under measured ones, and DD-PBE0's and HISS's are 8 to 9% over.", "cell": {"atoms": "In18 Ga36 Zn18 O99", "side_Å": 12.97, "film's_density_g/cm³": 5.66}, "site": "cell 4, site 90 (GaZn3), an O that was chosen at random, apart from its cell's others", "that_O_in_the_perfect_film": {"its_metals_(and_how_many_O_each_has)": "Zn at 1.93 Å (4 O), Zn at 1.94 Å (4 O), Zn at 2.01 Å (4 O), Ga at 2.02 Å (5 O)", "Bader_charge_e": -1.3, "electron's_potential_energy_over_the_mean_at_O_eV": 0.42, "atoms_within_3.5_Å_xyz": "O 0.00 0.00 0.00; Zn -0.78 1.72 -0.43; Zn 1.07 0.06 1.61; Zn 0.58 -1.44 -1.28; Ga -1.86 -0.76 0.22; O -1.13 -2.19 -0.82; O -2.24 0.92 1.10; O -1.46 1.20 -2.17; O 0.96 -1.81 2.25; O 0.29 1.44 2.67; O 1.39 -0.58 -2.78; O 2.95 -0.40 1.22; O 1.36 -2.94 -0.03; O -2.04 -1.91 1.68; O -3.31 -0.40 -0.96; In -0.44 -3.21 1.25"}, "cell's_gap_eV": {"r²SCAN": 1.41, "HSE06": 2.56, "DD-PBE0": 3.64, "HISS": 3.5, "HSE06, relaxed": 2.61}, "calculated_static_permittivity_in_the_correction": 12.2, "charges": [{"charge": "+2", "starting_structures": "31, of which 1 went to another place or bonding", "hydrogen_is": "one H on metal and a hydroxyl", "hydrogen": [{"nearest_O_Å": 2.829, "its_metals": "Zn at 1.71 Å (3 O), Zn at 1.71 Å (3 O)", "other_H_Å": 4.228, "Bader_charge_e": -0.45}, {"nearest_O_Å": 1.025, "next_O_Å": 1.43, "between_those_O_Å": 2.44, "nearest_O's_metals": "Ga at 1.81 Å (4 O), In at 2.09 Å (5 O)", "other_H_Å": 4.228, "Bader_charge_e": 0.64}], "from_the_chosen_site_Å": 1.62, "film's_change": {"furthest_move": "O by 0.79 Å", "move_over_0.5_Å": "2 O and 1 Ga", "bonds_broken": "2 Ga–O"}, "atoms_within_3.5_Å_xyz": "O -1.29 1.22 -0.39; Zn 1.77 0.50 0.08; Ga -1.61 -0.46 -1.10; H 1.25 0.75 -1.53; H -1.25 -0.75 1.53; O 1.49 -1.35 0.79; O -1.69 -1.56 0.44; O 1.09 1.97 1.10; O -0.47 -1.62 -1.95; O -1.14 -0.13 2.34; In -0.83 1.84 1.71; Zn 0.10 1.98 -1.83; In 0.18 -2.82 -0.14; Zn 1.19 -1.18 -2.77", "H's_wavenumbers_cm⁻¹": [2532, 1405, 1361, 1057, 1026, 660], "formation_energy_eV": {"r²SCAN": 2.11, "HSE06": 2.34, "DD-PBE0": 3.24, "HISS": 3.23, "HSE06, relaxed": 2.38}, "of_which_the_images'_correction_in_r²SCAN_eV": 0.5, "to_add_for_a_free_energy_eV": {"for its O, against 0.2 bar of O₂": {"100 °C": -0.4}, "for its H, against 0.05 bar of H₂": {"100 °C": 0.73}, "note": "Those two gases can't be in equilibrium together. In H₂, water sets a far lower potential for O, which wasn't calculated."}}, {"charge": "+1", "starting_structures": "2, of which 2 gave electrons to the conduction band", "no_form": "r²SCAN found none here, and the hybrids weren't tried."}, {"charge": "0", "starting_structures": "39", "hydrogen_is": "two H on metals", "hydrogen": [{"nearest_O_Å": 2.516, "its_metals": "Zn at 1.61 Å (2 O), Ga at 1.96 Å (5 O)", "other_H_Å": 2.576, "Bader_charge_e": -0.46}, {"nearest_O_Å": 2.909, "its_metals": "Zn at 1.64 Å (3 O), Zn at 1.69 Å (3 O)", "other_H_Å": 2.576, "Bader_charge_e": -0.43}], "from_the_chosen_site_Å": 1.49, "film's_change": {"furthest_move": "In by 1.40 Å", "move_over_0.5_Å": "1 In and 2 O", "bonds_broken": "1 In–O and 1 Zn–O", "bonds_made": "2 In–O"}, "atoms_within_3.5_Å_xyz": "H 0.74 -1.05 -0.07; H -0.74 1.05 0.07; Zn -0.63 -0.99 -0.93; Zn -0.36 0.47 1.56; O -0.11 -0.21 -2.58; O 1.50 0.01 2.14; O -0.58 -1.37 2.32; Ga 1.06 -2.19 1.49; O -2.33 -1.64 -0.39; Zn -2.12 2.00 -0.18; O 2.74 2.03 0.39", "H's_wavenumbers_cm⁻¹": [1601, 1562, 1075, 825, 716, 520], "formation_energy_eV": {"r²SCAN": 3.62, "HSE06": 3.57, "DD-PBE0": 3.62, "HISS": 3.84, "HSE06, relaxed": 3.57}, "a_lower_form_one_hop_away": {"hop": "H moves among the metals", "barrier_in_r²SCAN_eV": 0.24, "formation_energy_eV": {"r²SCAN": 3.48, "HSE06": 3.46, "DD-PBE0": 3.49, "HISS": 3.66, "HSE06, relaxed": 3.46}}, "to_add_for_a_free_energy_eV": {"for its O, against 0.2 bar of O₂": {"100 °C": -0.4}, "for its H, against 0.05 bar of H₂": {"100 °C": 0.62}, "note": "Those two gases can't be in equilibrium together. In H₂, water sets a far lower potential for O, which wasn't calculated."}}], "level_(+2/0)_from_the_conduction_edge_eV": {"r²SCAN": 0.75, "HSE06": 0.62, "DD-PBE0": 0.19, "HISS": 0.31, "HSE06, relaxed": 0.6}, "that_level_with_the_lower_forms_one_hop_away_eV": {"r²SCAN": 0.68, "HSE06": 0.56, "DD-PBE0": 0.13, "HISS": 0.22, "HSE06, relaxed": 0.54}, "stable_charge_at_the_conduction_edge,_before_any_hop": {"r²SCAN": "+2", "HSE06": "+2", "DD-PBE0": "+2", "HISS": "+2", "HSE06, relaxed": "+2"}, "those_methods_agree_on_it": true, "formation_energy_of_this_site's_vacancy_with_no_H,_before_any_settling_elsewhere,_by_charge_eV": {"+2": {"r²SCAN": 2.89, "HSE06": 3.2, "DD-PBE0": 4.16, "HISS": 4.3, "HSE06, relaxed": 3.3}, "0": {"r²SCAN": 3.58, "HSE06": 3.46, "DD-PBE0": 3.57, "HISS": 4.02, "HSE06, relaxed": 3.45}}, "energy_of_filling_it_from_H₂,_for_each_H,_with_electrons_at_the_conduction_edge_eV": {"from charge 0 to 0": {"r²SCAN": 0.02, "HSE06": 0.06, "DD-PBE0": 0.02, "HISS": -0.09, "HSE06, relaxed": 0.06}, "from charge +2 to 0": {"r²SCAN": 0.36, "HSE06": 0.19, "DD-PBE0": -0.27, "HISS": -0.23, "HSE06, relaxed": 0.14}}, "notes": ["At charge 0, the film doesn't go back once the defect is undone, but in r²SCAN stays 0.20 eV over where it began."], "note_on_the_runs": "A run of rough relaxations has up to four, with the time of all and the steps of the longest.", "run_times": ["rough r²SCAN relaxations of a search, in our DFT code, 28 runs (171 to 172 atoms): 63 to 673 s each on 8 vCPUs (AMD EPYC, Intel Xeon).", "relaxations with a learned potential, and not DFT, 2 runs (172 atoms): 7 s each on one shared H100.", "r²SCAN relaxation and single point, in our DFT code, 3 runs (171 to 172 atoms): 205 to 272 s each on 8 vCPUs (AMD EPYC, Intel Xeon).", "single points in HSE06, DD-PBE0, HISS, with the search for lower states, in our DFT code, 3 runs (171 to 172 atoms): 41 to 73 s each on one H200.", "HSE06 relaxation and single point, in our DFT code, 3 runs (171 to 172 atoms): 22 to 37 s each on one H200.", "r²SCAN force constants by finite differences, in our DFT code, 3 runs (171 to 172 atoms): 280 to 767 s each on 8 vCPUs (AMD EPYC).", "the molecule O₂ in each method, in our DFT code (2 atoms): 88 s on one H200.", "the molecule H₂ in each method, in our DFT code (2 atoms): 43 s on one H200.", "rough r²SCAN relaxations of a search, in our DFT code (171 atoms): 12 s on one H200.", "r²SCAN relaxation and single point, in our DFT code (171 atoms): 13 s on one H200.", "single points in r²SCAN, HSE06, DD-PBE0, HISS, with the search for lower states, in our DFT code (171 atoms): 143 s on one H200.", "single points in HSE06, with the search for lower states, in our DFT code (171 atoms): 35 s on one H200."]}